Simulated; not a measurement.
{"formula": "C22H24N4NiO8", "space_group": "P-1", "property": "electric field gradients and quadrupole couplings", "method": {"name": "r²SCAN+rVV10", "program": "our DFT code", "known_error": "In our tests on 74 crystals, none a known magnet or with a U, 83 quadrupole couplings lay typically 10% from the measured ones, but small ones can be far off, and in four salts with nearly degenerate d orbitals Fe's Mössbauer splittings were mostly 1.6 to 3 times too large."}, "notes": ["The gradients are for atoms at rest. Vzz is the tensor's principal value of largest size. A coupling is the size of eQVzz/h, for the isotope's tabulated quadrupole moment Q (Stone, IAEA, INDC(NDS)-0833, 2021). A site's number counts its element's sites in the structure's order.", "The gradient at Ni is less sure than the known error says. In our repeats of gradients over 0.3 × 10²¹ V/m² that passed our other checks, our DFT code's and VASP's sizes differed by over a quarter at 17 of 48 sites of Ni and 12 of 44 of Ir, against 4% of all others.", "The gradients are those of the magnetic state, whose order, uneven filling of the orbitals or slight distortion can give a site a gradient or an asymmetry that the structure's symmetry forbids. Where it makes a site's atoms differ, the largest is given. An NQR line leaves out the hyperfine field of that order, which would split it.", "Our tests had no ²H, and no ¹⁴N in a molecule. Where water or a CH₃, NH₃ or NH₄ group turns, a measured coupling is an average, and can be far smaller.", "The remaining notes are on the crystal's structure and ground state.", "Without a U, the gap in r²SCAN+rVV10 of a compound with moments on an open d shell can be several times too narrow.", "r²SCAN+rVV10 can choose the wrong magnetic order, or give one to a crystal that really has none."], "caution": "Some of these results are doubtful; see the notes after them.", "structure": {"cell": {"a": 7.281, "b": 8.832, "c": 9.171, "alpha": 78.99, "beta": 80, "gamma": 69.93}, "sites": [["N", "2i", 0.1453, 0.9513, 0.7916], ["N", "2i", 0.2946, 0.7902, 0.6168], ["H", "2i", 0.0438, 0.297, 0.7051], ["H", "2i", 0.0495, 0.5988, 0.0398], ["H", "2i", 0.1147, 0.4118, 0.44], ["H", "2i", 0.2305, 0.6936, 0.8441], ["H", "2i", 0.2154, 0.7088, 0.1018], ["H", "2i", 0.2352, 0.4378, 0.0428], ["H", "2i", 0.2717, 0.2355, 0.2478], ["H", "2i", 0.2797, 0.7284, 0.3464], ["H", "2i", 0.3692, 0.8007, 0.0687], ["H", "2i", 0.3711, 0.9352, 0.3101], ["H", "2i", 0.3866, 0.0507, 0.9081], ["H", "2i", 0.4596, 0.4744, 0.2444], ["Ni", "1a", 0, 0, 0], ["C", "2i", 0.1131, 0.218, 0.6204], ["C", "2i", 0.153, 0.2813, 0.4724], ["C", "2i", 0.1647, 0.0491, 0.6557], ["C", "2i", 0.2243, 0.8006, 0.763], ["C", "2i", 0.2441, 0.1805, 0.362], ["C", "2i", 0.2573, 0.949, 0.5436], ["C", "2i", 0.2994, 0.1621, 0.9579], ["C", "2i", 0.2994, 0.0123, 0.3956], ["C", "2i", 0.3785, 0.63, 0.4129], ["C", "2i", 0.3976, 0.6435, 0.5577], ["C", "2i", 0.481, 0.4864, 0.3551], ["O", "2i", 0.1197, 0.1815, 0.9985], ["O", "2i", 0.1618, 0.5339, 0.093], ["O", "2i", 0.2276, 0.8166, 0.1009], ["O", "2i", 0.3854, 0.2593, 0.9701]], "relaxed_in": "r²SCAN+rVV10", "starting_structure": "a measured one from the Crystallography Open Database"}, "values": {"sites": {"N1": {"Vzz_1e21_V_per_m2": -5.0, "asymmetry": 0.62, "Vzz_axis": "at 50° to its shortest bond (to C)", "isotope": "14N", "quadrupole_coupling_size_MHz": 2.47, "highest_NQR_line_MHz": 2.23}, "N2": {"Vzz_1e21_V_per_m2": -6.05, "asymmetry": 0.12, "Vzz_axis": "at 88° to its shortest bond (to C)", "isotope": "14N", "quadrupole_coupling_size_MHz": 2.99, "highest_NQR_line_MHz": 2.33}, "H1": {"Vzz_1e21_V_per_m2": 2.86, "asymmetry": 0.06, "isotope": "2H", "quadrupole_coupling_size_MHz": 0.198, "highest_NQR_line_MHz": 0.151}, "H2": {"Vzz_1e21_V_per_m2": 3.85, "asymmetry": 0.1, "isotope": "2H", "quadrupole_coupling_size_MHz": 0.266, "highest_NQR_line_MHz": 0.206}, "H3": {"Vzz_1e21_V_per_m2": 2.92, "asymmetry": 0.07, "isotope": "2H", "quadrupole_coupling_size_MHz": 0.201, "highest_NQR_line_MHz": 0.154}, "H4": {"Vzz_1e21_V_per_m2": 2.87, "asymmetry": 0.1, "isotope": "2H", "quadrupole_coupling_size_MHz": 0.198, "highest_NQR_line_MHz": 0.153}, "H5": {"Vzz_1e21_V_per_m2": 3.24, "asymmetry": 0.13, "isotope": "2H", "quadrupole_coupling_size_MHz": 0.224, "highest_NQR_line_MHz": 0.175}, "H6": {"Vzz_1e21_V_per_m2": 3.24, "asymmetry": 0.13, "isotope": "2H", "quadrupole_coupling_size_MHz": 0.224, "highest_NQR_line_MHz": 0.175}, "H7": {"Vzz_1e21_V_per_m2": 2.88, "asymmetry": 0.07, "isotope": "2H", "quadrupole_coupling_size_MHz": 0.199, "highest_NQR_line_MHz": 0.153}, "H8": {"Vzz_1e21_V_per_m2": 2.79, "asymmetry": 0.07, "isotope": "2H", "quadrupole_coupling_size_MHz": 0.193, "highest_NQR_line_MHz": 0.148}, "H9": {"Vzz_1e21_V_per_m2": 3.0, "asymmetry": 0.15, "isotope": "2H", "quadrupole_coupling_size_MHz": 0.207, "highest_NQR_line_MHz": 0.163}, "H10": {"Vzz_1e21_V_per_m2": 2.93, "asymmetry": 0.08, "isotope": "2H", "quadrupole_coupling_size_MHz": 0.203, "highest_NQR_line_MHz": 0.156}, "H11": {"Vzz_1e21_V_per_m2": 2.49, "asymmetry": 0.04, "isotope": "2H", "quadrupole_coupling_size_MHz": 0.172, "highest_NQR_line_MHz": 0.131}, "H12": {"Vzz_1e21_V_per_m2": 2.87, "asymmetry": 0.08, "isotope": "2H", "quadrupole_coupling_size_MHz": 0.198, "highest_NQR_line_MHz": 0.153}, "Ni": {"Vzz_1e21_V_per_m2": -5.04, "asymmetry": 0.15, "isotope": "61Ni", "quadrupole_coupling_size_MHz": 19.7, "highest_NQR_line_MHz": 9.91}, "C1": {"Vzz_1e21_V_per_m2": 2.55, "asymmetry": 0.28}, "C2": {"Vzz_1e21_V_per_m2": 2.74, "asymmetry": 0.04}, "C3": {"Vzz_1e21_V_per_m2": -2.23, "asymmetry": 0.14}, "C4": {"Vzz_1e21_V_per_m2": -2.38, "asymmetry": 0.23}, "C5": {"Vzz_1e21_V_per_m2": 2.83, "asymmetry": 0.04}, "C6": {"Vzz_1e21_V_per_m2": -2.71, "asymmetry": 0.42}, "C7": {"Vzz_1e21_V_per_m2": 4.02, "asymmetry": 0.4}, "C8": {"Vzz_1e21_V_per_m2": 2.25, "asymmetry": 0.42}, "C9": {"Vzz_1e21_V_per_m2": 2.82, "asymmetry": 0.26}, "C10": {"Vzz_1e21_V_per_m2": -2.97, "asymmetry": 0.39}, "C11": {"Vzz_1e21_V_per_m2": 2.53, "asymmetry": 0.22}, "O1": {"Vzz_1e21_V_per_m2": -10.3, "asymmetry": 0.76, "isotope": "17O", "quadrupole_coupling_size_MHz": 6.4, "highest_NQR_line_MHz": 1.76}, "O2": {"Vzz_1e21_V_per_m2": -13.3, "asymmetry": 0.87, "isotope": "17O", "quadrupole_coupling_size_MHz": 8.2, "highest_NQR_line_MHz": 2.22}, "O3": {"Vzz_1e21_V_per_m2": -13.0, "asymmetry": 0.64, "isotope": "17O", "quadrupole_coupling_size_MHz": 8.04, "highest_NQR_line_MHz": 2.26}, "O4": {"Vzz_1e21_V_per_m2": -11.5, "asymmetry": 0.56, "isotope": "17O", "quadrupole_coupling_size_MHz": 7.13, "highest_NQR_line_MHz": 2.03}}}, "ground_state": {"method": "r²SCAN+rVV10", "program": "our DFT code", "energy_above_hull_meV_per_atom": 154, "magnetic_order": "ferromagnetic", "kind_of_order_is_decided_in_this_method": false}, "notes_on_the_results": {"notes": ["By Löwdin's projections, N1's p orbital along the axis of Vzz holds 1.52 electrons, and the two across it 1.23 each on average; N2's p orbital along the axis of Vzz holds 1.49 electrons, and the two across it 1.19 each on average. These counts move charge from anions to cations, so they compare only between sites with like neighbours, and to about 0.03 electron. In our tests such counts followed large changes of a gradient, but not always those of about 10%.", "Where the asymmetry is near 1, Vzz's sign and axis say little.", "The remaining notes are on the crystal's structure and ground state.", "Its volume ends 5% smaller than in the measured structure from which it began. The calculation leaves out thermal and zero-point expansion.", "The magnetic order is undecided, since the lowest states are too close to rank with confidence. The spins lie 7.3 Å or more apart and hardly couple, so they would be paramagnetic at all but the lowest temperatures."]}, "run_times": {"this_property": ["Our DFT code, r²SCAN+rVV10 single point with electric field gradients (59 atoms, 80 k-points, spin-polarised): 1.8 min on 16 vCPUs (AMD EPYC).", "Our DFT code, r²SCAN+rVV10 single point (59 atoms, 80 k-points, spin-polarised): 2.2 min on 16 vCPUs (AMD EPYC).", "Together these used 64 vCPU-minutes."]}}